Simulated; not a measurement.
{"formula": "Nb7P4", "space_group": "C2/m", "property": "plasma frequency and Fermi velocity", "method": {"name": "r²SCAN", "program": "The DFT code and BoltzTraP2 26.3.1", "known_error": "In our tests on 28 metals, its plasma frequencies missed the measured ones by 13% in the median and were mostly too high, most of all in the magnets Fe and FeSn, at 1.7 and 2.6 times the measured."}, "notes": ["BoltzTraP2 interpolated the bands from 3727 irreducible k-points. The sums over the Fermi surface are at 300 K, without spin–orbit coupling. The plasma frequency is Drude's, unscreened. All electrons are taken to have one mean free path λ, which isn't calculated. Correlations that make electrons heavier are left out."], "structure": {"cell": {"a": 14.994, "b": 3.451, "c": 13.877, "beta": 104.83}, "sites": [["Nb", "2a", 0, 0, 0], ["Nb", "2d", 0, 0.5, 0.5], ["Nb", "4i", 0.0035, 0, 0.6652], ["Nb", "4i", 0.175, 0, 0.5408], ["Nb", "4i", 0.1951, 0, 0.3119], ["Nb", "4i", 0.2096, 0, 0.8], ["Nb", "4i", 0.3375, 0, 0.0276], ["Nb", "4i", 0.4314, 0, 0.8276], ["P", "4i", 0.0641, 0, 0.8494], ["P", "4i", 0.1741, 0, 0.1123], ["P", "4i", 0.3694, 0, 0.3358], ["P", "4i", 0.3737, 0, 0.602]], "relaxed_in": "r²SCAN", "starting_structure": "a measured one from the Crystallography Open Database"}, "values": {"plasma_frequency_eV": 2.62, "rms_fermi_velocity_1e5_m_per_s": 2.81, "resistivity_times_mean_free_path_1e-16_ohm_m2": 21.8, "lowest_plasma_frequency_eV": 2.42, "highest_plasma_frequency_eV": 2.95, "resistivity_times_mean_free_path_along_best_axis_1e-16_ohm_m2": 18.0, "resistivity_times_mean_free_path_along_worst_axis_1e-16_ohm_m2": 24.5}, "ground_state": {"method": "r²SCAN", "program": "dft", "energy_above_hull_meV_per_atom": 0, "magnetic_order": "none"}, "notes_on_the_results": {"notes": ["The plasma frequency is 2.95 eV at 11° from the normal to the bc plane, 2.44 at 11° from c and 2.42 along b, with a root mean square of 2.62. On their own k-mesh, these sums have 0.52 states per eV and atom at the Fermi level.", "The resistivity times λ is 18.0 × 10⁻¹⁶ Ω m² at 15° from the normal to the bc plane, 24.3 along b and 24.5 at 15° from c, with a harmonic mean of 21.8."]}, "run_times": {"this_property": ["r²SCAN single point with band energies, 13 runs (22 atoms, 144 k-points): from 17 s (bands at 64 k-points) to 87 s (bands at 932 k-points) on 16 vCPUs (AMD EPYC), summing to 11 min.", "BoltzTraP2, band interpolation and Boltzmann transport, 4 runs (22 atoms, 11 bands): from 2 s (64 irreducible k-points) to 7 s (1,251 irreducible k-points) on 4 vCPUs (Intel Xeon), summing to 15 s.", "BoltzTraP2, band interpolation and Boltzmann transport (22 atoms, 11 bands, 3,727 irreducible k-points): 38 s on 32 vCPUs (AMD EPYC).", "Together these used 3.4 vCPU-hours."]}}